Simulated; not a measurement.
{"formula": "AcScUO6", "space_group": "P-31c", "property": "spin–orbit splittings at the band edges", "method": {"name": "r²SCAN with spin–orbit coupling", "program": "dft", "known_error": "In our tests on 11 semiconductors with no atom heavier than tellurium, r²SCAN's split-off energies were typically 5% under the measured ones (in Carrier and Wei, arXiv:cond-mat/0403409), while its gaps are usually too narrow, and its spin splittings have had only one test against measurement (Sakano et al., arXiv:1205.3005)."}, "notes": ["The bands, and so the gap, were made self-consistent with spin–orbit coupling, with no atom moved.", "The crystal has an inversion, which with time reversal keeps every level twofold, so no band's spins are split.", "Coordinates of k are in the reciprocal axes of the conventional cell.", "The remaining notes are on the crystal's structure and ground state.", "Where empty 5f levels set the gap, that in r²SCAN can be far narrower than a hybrid functional's, and we haven't tested it against measurement.", "With spin–orbit coupling a gap in r²SCAN is usually too narrow, so it needn't be nearer the real one than the gap without."], "values": {"r²SCAN_gap_without_the_coupling_eV": 2.38, "r²SCAN_gap_with_the_coupling_eV": 2.15, "valence_top_at": "near k = (0.67, −0.33, 0.04)", "conduction_bottom_at": "Γ", "valence_spin_splitting_meV": 0, "valence_spin_splitting_coefficient_α_eV_Å": 0, "conduction_spin_splitting_meV": 0, "conduction_spin_splitting_coefficient_α_eV_Å": 0}, "structure": {"cell": {"a": 5.606, "c": 10.471}, "sites": [["Sc", "2c", "1/3", "2/3", 0.25], ["Ac", "2b", 0, 0, 0], ["U", "2d", "2/3", "1/3", 0.25], ["O", "12i", 0.004, 0.3694, 0.6443]], "relaxed_in": "r²SCAN", "starting_structure": "a calculated one from the Alexandria database"}, "ground_state": {"method": "r²SCAN", "program": "dft", "energy_above_hull_meV_per_atom": 0, "magnetic_order": "none"}, "notes_on_the_results": {"notes": ["Without the coupling, neither edge is a threefold level that lies clear of the other bands, so no split-off energy is given."]}, "run_times": {"this_property": ["r²SCAN+SOC single point with band energies (18 atoms, 48 k-points, with a search for the band edges over many further k-points): 1.9 min on 16 vCPUs (AMD EPYC)."]}}